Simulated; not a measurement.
{"formula": "CoBr2", "space_group": "P-3m1", "property": "the electronic and static permittivities, Born charges and optical vibrations at Γ", "method": {"name": "the dielectric response, starting from the crystal as relaxed in HSE06", "program": "our DFT code", "run_in": "HSE06", "as_run": ["Our DFT code calculated the response to a field and the vibrations at Γ by perturbation theory in HSE06, for the relaxed crystal, in its magnetic order. The force constants come from a coarser k-mesh than usual, on which soft polar vibrations come out too soft."], "by_quantity": ["birefringence: HSE06, of the electrons alone, at long wavelengths; in size", "refractive index: HSE06, of the electrons alone, at long wavelengths"], "in_general": "Perturbation theory gives the electronic permittivity and, except in most magnets, the Born charges. Where it can't take the ground state's functional, another stands in. Harmonic vibrations give the ions' part. Against measurements, r²SCAN's electronic permittivity was typically 5% off (HSE06's 2%), at worst 31% high or 66% low, and the top frequency 3%. Across 120 crystals, r²SCAN's static permittivity was typically 4% off below 20, and 21% above. Our DFT code gives the electrons' response and force constants. A repeat uses VASP. Our own scripts take slopes where runs give only forces or Berry phases, impose symmetry and sum rules, find the modes, and apply Gonze and Lee's formulas."}, "notes": ["Our DFT code calculated the response to a field and the vibrations at Γ by perturbation theory in HSE06, for the relaxed crystal, in its magnetic order. The force constants come from a coarser k-mesh than usual, on which soft polar vibrations come out too soft."], "values": {"electronic_permittivity": 3.46, "static_permittivity": 5.4, "refractive_index": 1.861, "birefringence": 0.321, "lowest_optical_vibration_at_Γ_in_cm⁻¹": 95, "highest_vibration_at_Γ_without_the_longitudinal_shift_in_cm⁻¹": 205, "highest_vibration_at_Γ_with_the_longitudinal_shift_in_cm⁻¹": 219}, "structure": {"cell": {"a": 3.772, "c": 6.95}, "sites": [["Co", "1a", 0, 0, 0], ["Br", "2d", "1/3", "2/3", 0.2052]], "relaxed_in": "HSE06", "starting_structure": "a calculated one from the Materials Project"}, "notes_on_the_results": {"notes": ["Electronic permittivity ε∞, with the ions held: 3.85 in the plane of a and b and 2.69 along c, with a mean of 3.46. Well below the gap and above the vibrations, the mean gives a refractive index of 1.861, and the birefringence is 0.321, with the lower index for a field along c.", "Born charges in e, as means over directions: Co +1.94 (principal values +1.03, +2.40 and +2.40), Br −0.97 (principal values −1.20, −1.20 and −0.51).", "Static permittivity, with the ions free and the cell held: 6.60 in the plane of a and b and 3.03 along c, with a mean of 5.41. Of the 1.95 that the ions add to the mean, 1.83 comes from the vibration at 167 cm⁻¹ (kinetic energy 73% Co and 27% Br). The polar vibrations' mean frequency, weighted by what each adds and taken over inverse squares, is 169 cm⁻¹.", "Optical vibrations at Γ, without the longitudinal shift, in cm⁻¹: 95 (×2), 152, 167* (×2), 205*. Those marked * are infrared-active. The lowest one's kinetic energy is 100% Br, and the highest one's 73% Co and 27% Br. With the field that a long polar wave brings, the highest frequency in any direction is 219 cm⁻¹."]}, "run_times": {"this_calculation": ["Our DFT code, HSE06 DFPT Γ-point phonons with their ground state (6 atoms, 36 k-points, spin-polarised): 11 min on 32 vCPUs (Intel Xeon).", "Our DFT code, HSE06 single point (6 atoms, 36 k-points, spin-polarised): 67 s on 16 vCPUs (Intel Xeon).", "Our DFT code, HSE06 DFPT permittivity and Born charges with their ground state (6 atoms, 36 k-points, 36-point k-mesh for the field's response in a reduced basis, 224-point k-mesh for the sum of the electric susceptibility, 4×4×4 k-mesh for the exact exchange in that response, spin-polarised): 60 min on 32 vCPUs (AMD EPYC).", "Together these used 38 vCPU-hours."]}}